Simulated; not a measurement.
{"formula": "CdNpO4", "space_group": "Cmmm", "property": "band gap", "method": {"name": "HSE06, without phonons or spin–orbit coupling", "program": "dft", "known_error": "We have no test on such magnets, and in our tests on four magnetic dioxides of actinides HSE06 missed the measured gap by 0.3 eV on average."}, "notes": ["Whether the gap is direct is judged in the zone of the magnetic cell, which is twice as large as the crystal's primitive cell and folds its bands.", "Spin–orbit coupling, which is left out, splits a partly filled f shell, and may change this gap markedly.", "The remaining notes are on the crystal's structure and ground state.", "A partly filled 5f shell has several states in r²SCAN, and a calculation can end in one that is up to 0.1 eV per atom above the lowest, with another gap and another ranking of the magnetic orders.", "The ground state's moments on neptunium are the spins alone, without the orbital moments that spin–orbit coupling brings. The real moments on neptunium, and their order, may be quite different, or they may vanish.", "r²SCAN puts the filled 5f levels of neptunium too high and the empty ones too low, so the real gap may be much wider than r²SCAN's, as it was by 1.5 to 2 eV in our tests of three dioxides.", "r²SCAN can choose the wrong magnetic order, or give one to a crystal that really has none."], "structure": {"cell": {"a": 6.839, "b": 7.054, "c": 3.493}, "sites": [["Cd", "2a", 0, 0, 0], ["Np", "2c", 0.5, 0, 0.5], ["O", "4h", 0.2192, 0, 0.5], ["O", "4i", 0, 0.3195, 0]], "relaxed_in": "r²SCAN", "starting_structure": "a calculated one, made by putting other elements into a structure from the Materials Project or the Crystallography Open Database and relaxing it with the learned potential PET-OMat"}, "values": {"band_gap_eV": 3.26, "gap_type": "indirect", "least_direct_gap_eV": 3.31, "band_gap_with_spin_orbit_eV": null}, "ground_state": {"method": "r²SCAN", "program": "dft", "energy_above_hull_meV_per_atom": 0, "band_gap_eV": 1.41, "band_gap_with_spin_orbit_eV": 1.19, "magnetic_order": "antiferromagnetic"}, "notes_on_the_results": {"notes": ["HSE06 with spin–orbit coupling isn't set up here for magnets. The change that the coupling makes in r²SCAN would leave a gap of 3.03 eV, but what it does to this partly filled shell there needn't hold in HSE06."]}, "run_times": {"this_property": ["HSE06 single point with band energies, 2 runs (12 atoms, 50 k-points, bands at 5 k-points, spin-polarised): 1.7 to 6.2 min each on 16 vCPUs (AMD EPYC).", "PBEsol+U single point, 2 runs (12 atoms, 18 k-points, spin-polarised): 5 to 7 s each on 4 vCPUs (AMD EPYC 9R45).", "PBEsol+U search for the lowest filling of the orbitals (12 atoms, 18 k-points, spin-polarised, light settings): 19 s on 4 vCPUs (Intel Xeon Platinum 8259CL).", "Together these used 2.1 vCPU-hours."]}}